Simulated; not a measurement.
{"formula": "Pd14CuBi", "space_group": "Amm2", "property": "plasma frequency and Fermi velocity", "method": {"name": "r²SCAN", "program": "The DFT code and BoltzTraP2 26.3.1", "known_error": "In our tests on 28 metals, its plasma frequencies missed the measured ones by 13% in the median and were mostly too high, most of all in the magnets Fe and FeSn, at 1.7 and 2.6 times the measured."}, "notes": ["BoltzTraP2 interpolated the bands from 7443 irreducible k-points. The sums over the Fermi surface are at 300 K, without spin–orbit coupling. The plasma frequency is Drude's, unscreened. All electrons are taken to have one mean free path λ, which isn't calculated. Correlations that make electrons heavier are left out.", "These are the figures of the magnetic order that is given, and can change much with that order."], "caution": "The crystal's structure or ground state is in some doubt; see the notes after the results.", "values": {"plasma_frequency_eV": 3.16, "rms_fermi_velocity_1e5_m_per_s": 2.26, "resistivity_times_mean_free_path_1e-16_ohm_m2": 13.4, "lowest_plasma_frequency_eV": 2.44, "highest_plasma_frequency_eV": 3.57, "resistivity_times_mean_free_path_along_best_axis_1e-16_ohm_m2": 10.8, "resistivity_times_mean_free_path_along_worst_axis_1e-16_ohm_m2": 19.7, "spin_polarisation_of_current_percent": 1}, "structure": {"cell": {"a": 9.119, "b": 5.621, "c": 9.552}, "sites": [["Pd", "2a", 0, 0, 0], ["Pd", "2a", 0, 0, 0.4988], ["Pd", "4c", 0.2445, 0, 0.6691], ["Pd", "4c", 0.2514, 0, 0.1714], ["Pd", "4d", 0, 0.2484, 0.2497], ["Pd", "4e", 0.5, 0.2486, 0.5945], ["Pd", "8f", 0.251, 0.2458, 0.4202], ["Cu", "2b", 0.5, 0, 0.342], ["Bi", "2b", 0.5, 0, 0.8436]], "relaxed_in": "r²SCAN", "starting_structure": "a calculated one from the Alexandria database"}, "ground_state": {"method": "r²SCAN", "program": "dft", "energy_above_hull_meV_per_atom": 40, "magnetic_order": "ferromagnetic", "kind_of_order_is_decided_in_this_method": false}, "notes_on_the_results": {"notes": ["The plasma frequency is 3.57 eV along b, 3.35 along c and 2.44 along a, with a root mean square of 3.16.", "The resistivity times λ is 10.8 × 10⁻¹⁶ Ω m² along b, 12.5 along c and 19.7 along a, with a harmonic mean of 13.4.", "The mean plasma frequency is 2.24 eV for the majority spin and 2.22 eV for the minority spin, which add in squares. In these sums the two spins have 0.25 and 0.89 states per eV and atom, with root-mean-square velocities of 3.44 and 1.80 × 10⁵ m/s. With one relaxation time, the current's spin polarisation is 1%, in favour of the majority spin.", "The remaining notes are on the crystal's structure and ground state.", "The magnetic order is undecided, since the lowest states are too close to rank with confidence. DFT often gives a metal weak moments that the real one lacks, so this one's may not be real."]}, "run_times": {"this_property": ["r²SCAN single point with band energies, 57 runs (16 atoms, 960 k-points, spin-polarised): from 1.7 min (bands at 160 k-points) to 7.1 min (bands at 266 k-points) on 16 vCPUs, summing to 3.9 h.", "BoltzTraP2, band interpolation and Boltzmann transport, 5 runs (16 atoms, 40 bands): from 7 s (154 irreducible k-points) to 52 s (2,712 irreducible k-points) on 4 vCPUs (AMD EPYC), summing to 93 s.", "BoltzTraP2, band interpolation and Boltzmann transport (16 atoms, 40 bands, 7,443 irreducible k-points): 3.5 min on 32 vCPUs (Intel Xeon).", "Together these used 64 vCPU-hours."]}}